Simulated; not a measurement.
{"formula": "AgZn(SO4)2", "space_group": "C2/m", "property": "phonon spectrum", "method": {"name": "harmonic phonons by finite displacements in r²SCAN", "program": "Our DFT code for the forces and phonopy 4.13 for the dynamical matrices, with our own scripts for the force constants, their interpolation and the sums", "known_error": "In our tests of r²SCAN, 11 of 136 crystals with a measured structure had an imaginary mode, and in 7 crystals whose lowest mode was at 20i to 73i cm⁻¹, VASP's lay within 9 cm⁻¹ of it. Those tests had phonopy's usual interpolation, and not this one, which hasn't been tested against measurement. It's least sure for the softest sound waves, which it can make too stiff or too soft, above all in layers, chains or molecules."}, "notes": ["The force constants are from frozen waves at 8 distinct wavevectors, on a superlattice that is at least 9 Å across.", "Its magnetic state has less symmetry than its space group, as has any distortion that comes with it, which can split modes, and where it makes two kinds of one named point, the softer is listed.", "The zone's boundary is listed only where a wave doubles the cell.", "A negative frequency is an imaginary one.", "Wavevectors q are in the reciprocal axes of the conventional cell.", "The remaining notes are on the crystal's structure and ground state.", "r²SCAN can choose the wrong magnetic order, or give one to a crystal that really has none."], "caution": "Some of these results are doubtful; see the notes after them.", "structure": {"cell": {"a": 8.066, "b": 5.295, "c": 6.884, "beta": 92.79}, "sites": [["Ag", "2a", 0, 0, 0], ["Zn", "2c", 0, 0, 0.5], ["S", "4i", 0.3478, 0, 0.2678], ["O", "4i", 0.2392, 0, 0.4307], ["O", "4i", 0.2575, 0, 0.075], ["O", "8j", 0.0443, 0.2711, 0.7226]], "relaxed_in": "r²SCAN", "starting_structure": "a calculated one, made by putting other elements into a structure from the Materials Project or the Crystallography Open Database and relaxing it with the learned potential PET-OMat"}, "values": {"has_imaginary_modes": true, "most_imaginary_frequency_cm-1": -88, "most_imaginary_at": "q = (1, 0, 0)", "highest_frequency_cm-1": 1207, "optical_frequencies_at_gamma_cm-1": [41, 69, 85, 117, 142, 154, 161, 176, 181, 185, 198, 209, 259, 307, 312, 431, 440, 448, 465, 553, 558, 577, 580, 646, 653, 961, 991, 993, 1016, 1020, 1053, 1164, 1190], "frequencies_at_zone_boundary_cm-1": {"q = (1, 0, 0)": [-88, 59, 62, 74, 112, 124, 133, 149, 150, 156, 158, 182, 219, 223, 235, 245, 265, 294, 415, 445, 468, 470, 547, 559, 581, 587, 651, 653, 962, 986, 992, 1027, 1029, 1059, 1201, 1202], "q = (0, 0, 1/2)": [-54, 52, 70, 75, 90, 94, 105, 115, 130, 132, 181, 183, 219, 227, 228, 234, 299, 332, 434, 438, 448, 457, 553, 558, 575, 585, 653, 658, 973, 988, 995, 1001, 1045, 1047, 1184, 1190], "q = (1, 0, 1/2)": [-30, 59, 84, 95, 108, 120, 132, 149, 153, 161, 164, 170, 208, 210, 229, 231, 282, 289, 442, 447, 453, 461, 550, 556, 577, 590, 652, 652, 977, 989, 990, 1009, 1040, 1051, 1194, 1207], "q = (1/2, 1/2, 0)": [61, 67, 78, 90, 117, 136, 138, 139, 157, 164, 172, 198, 213, 218, 225, 247, 267, 309, 441, 445, 454, 462, 557, 560, 572, 586, 638, 659, 973, 981, 1023, 1024, 1043, 1079, 1176, 1198], "q = (1/2, 1/2, 1/2)": [67, 81, 85, 102, 106, 129, 140, 141, 161, 162, 188, 198, 215, 219, 234, 235, 270, 292, 439, 447, 453, 462, 558, 558, 575, 581, 650, 650, 976, 976, 1011, 1029, 1052, 1067, 1176, 1200]}, "dispersion_cm-1": {"(ζ, 0, 0)": {"ζ = 0": [0, 0, 0, 41, 69, 85, 117, 142, 154, 161, 176, 181, 185, 198, 209, 259, 307, 312, 431, 440, 448, 465, 553, 558, 577, 580, 646, 653, 961, 991, 993, 1016, 1020, 1053, 1164, 1190], "ζ = 1/2*": [-46, 47, 54, 72, 91, 101, 119, 148, 152, 165, 168, 178, 196, 203, 230, 263, 270, 317, 420, 450, 458, 462, 549, 560, 577, 587, 639, 662, 965, 989, 991, 1021, 1038, 1047, 1182, 1194], "ζ = 1": [-88, 59, 62, 74, 112, 124, 133, 149, 150, 156, 158, 182, 219, 223, 235, 245, 265, 294, 415, 445, 468, 470, 547, 559, 581, 587, 651, 653, 962, 986, 992, 1027, 1029, 1059, 1201, 1202]}, "(0, ζ, 0)": {"ζ = 0": [0, 0, 0, 41, 69, 85, 117, 142, 154, 161, 176, 181, 185, 198, 209, 259, 307, 312, 431, 440, 448, 465, 553, 558, 577, 580, 646, 653, 961, 991, 993, 1016, 1020, 1053, 1164, 1190], "ζ = 1/2*": [55, 66, 76, 94, 125, 131, 135, 144, 152, 163, 183, 200, 207, 223, 229, 263, 270, 282, 436, 444, 458, 463, 555, 557, 576, 584, 648, 649, 974, 978, 1017, 1030, 1042, 1075, 1179, 1190], "ζ = 1": [-88, 59, 62, 74, 112, 124, 133, 149, 150, 156, 158, 182, 219, 223, 235, 245, 265, 294, 415, 445, 468, 470, 547, 559, 581, 587, 651, 653, 962, 986, 992, 1027, 1029, 1059, 1201, 1202]}, "(0, 0, ζ)": {"ζ = 0": [0, 0, 0, 41, 69, 85, 117, 142, 154, 161, 176, 181, 185, 198, 209, 259, 307, 312, 431, 440, 448, 465, 553, 558, 577, 580, 646, 653, 961, 991, 993, 1016, 1020, 1053, 1164, 1190], "ζ = 1/4*": [-46, 37, 51, 53, 86, 96, 104, 131, 135, 159, 172, 181, 201, 209, 225, 251, 299, 325, 432, 443, 444, 462, 553, 558, 575, 583, 650, 655, 966, 989, 994, 1009, 1031, 1052, 1172, 1192], "ζ = 1/2": [-54, 52, 70, 75, 90, 94, 105, 115, 130, 132, 181, 183, 219, 227, 228, 234, 299, 332, 434, 438, 448, 457, 553, 558, 575, 585, 653, 658, 973, 988, 995, 1001, 1045, 1047, 1184, 1190]}}, "density_of_states": {"bin_width_cm-1": 100, "percent_of_modes": [11, 22, 15, 2, 11, 11, 6, 0, 0, 6, 10, 5, 0], "percent_imaginary": 0.6}, "mean_frequency_cm-1": null, "zero_point_energy_meV_per_atom": null, "vibrational_entropy_J_per_K_mol_atoms": null, "isochoric_heat_capacity_J_per_K_mol_atoms": null}, "ground_state": {"method": "r²SCAN", "program": "our DFT code", "energy_above_hull_meV_per_atom": 7, "magnetic_order": "antiferromagnetic"}, "notes_on_the_results": {"notes": ["For the interpolation, each force constant is shared among its pair's periodic images, with weights that fall as the seventh power of their distance, and the shares are then adjusted to meet Born and Huang's conditions of rotational invariance and zero stress. That leaves the modes at the superlattice's own wavevectors as they were calculated.", "With so small a gap the electrons are smeared by 0.15 eV, as a metal's are, which can put some of them across it.", "The band gap in r²SCAN is too small for Born charges, so the LO–TO splitting is left out near Γ, and the top of each band of modes may be too low. So may the highest frequency, and any gap between the bands may be too wide or not be real.", "There are imaginary modes at 3 of the 8 wavevectors that were calculated. The lowest calculated mode is 88i cm⁻¹ at the zone-boundary point q = (1, 0, 0). It has 96% of its kinetic energy on O. O moves furthest. So the crystal would distort at 0 K, unless zero-point motion prevents it. Heat can make such a structure stable, which harmonic phonons can't show.", "The sums over the modes don't count as values, since they need every mode to be real. With every imaginary mode, which is 0.6% of all, taken as a real one of the same size, the sums over the zone give a mean frequency of 465 cm⁻¹, a zero-point energy of 86.5 meV per atom, and at 298 K an entropy of 19.7 and a heat capacity of 16.7 J/(K·mol of atoms). The lowest gap in the spectrum runs from 332 to 415 cm⁻¹.", "The forces are those of its calculated antiferromagnetic order at 0 K.", "The dispersion's lines are in the reciprocal axes of the conventional cell, and run from Γ up to the wave that doubles the primitive cell. A point with * is interpolated, which is least sure for the lowest branches, and can make a real mode imaginary, or an imaginary one real. On a superlattice under 10 Å across, a low mode with * can be off by half or more, as one was in our test of HfVGe. The moments make some equivalent directions unlike. Each line is only one of those, and its indices don't say which. Without the LO–TO splitting, its longitudinal modes may be too low at ζ = 0, and any interpolated point is less sure.", "The remaining notes are on the crystal's structure and ground state.", "Without a U, the gap in r²SCAN of a compound with moments on an open d shell can be several times too narrow."]}, "run_times": {"this_property": ["Our DFT code, r²SCAN single point, 178 runs (spin-polarised): from 29 s (24 atoms, 240 k-points) to 2.0 min (48 atoms, 120 k-points) on 16 vCPUs, summing to 3.7 h.", "phonopy, phonon spectrum and thermal properties from given force constants (12 atoms): 2 s on 4 vCPUs (Intel Xeon).", "phonopy, phonon spectrum and thermal properties from given force constants (12 atoms): 6 s on 1 vCPU (Intel Xeon).", "phonopy, phonon density of states from given force constants (12 atoms): 2 s on 1 vCPU (Intel Xeon).", "phonopy, phonon dispersion from given force constants (12 atoms): 1 s on 1 vCPU (Intel Xeon).", "Together these used 59 vCPU-hours."]}}